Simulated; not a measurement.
{"formula": "C4H10N2O10Zn", "space_group": "C2/c", "property": "band gap under pressure", "method": {"name": "r²SCAN+rVV10, from cells of slightly less and more volume with the shape and atoms relaxed, at 0 K", "program": "dft", "known_error": "In our tests of r²SCAN on nine mostly stiff crystals without moments, the gap's dE/d ln V was on average 1.0 eV from the measured one and its dE/dP 7 meV per GPa, though a soft crystal's error per GPa can be many times that."}, "notes": ["Its molecules, chains or layers are only weakly bound to one another, so the modulus, and any slope per GPa, is rough.", "The remaining notes are on the crystal's structure and ground state.", "The gap in r²SCAN+rVV10 is typically 20 to 30% too narrow, by our tests."], "caution": "Some of these results are doubtful; see the notes after them.", "values": {"gap_slope_with_pressure_meV_per_GPa": -33.5, "gap_slope_with_log_volume_eV": 0.85, "least_direct_gap_slope_with_log_volume_eV": 0.74, "hydrostatic_bulk_modulus_GPa": 25.4}, "structure": {"cell": {"a": 13.507, "b": 7.086, "c": 9.852, "beta": 91.21}, "sites": [["N", "8f", 0.1539, 0.0829, 0.2736], ["H", "8f", 0.0295, 0.3759, 0.1209], ["H", "8f", 0.0617, 0.172, 0.4865], ["H", "8f", 0.1621, 0.2599, 0.9862], ["H", "8f", 0.174, 0.3561, 0.7622], ["H", "8f", 0.1711, 0.5117, 0.9788], ["Zn", "4e", 0, 0.8125, 0.25], ["C", "8f", 0.0238, 0.4031, 0.0116], ["C", "8f", 0.1259, 0.3893, 0.9512], ["O", "8f", 0.0392, 0.2658, 0.5526], ["O", "8f", 0.0807, 0.0311, 0.3474], ["O", "8f", 0.1107, 0.3827, 0.8062], ["O", "8f", 0.1574, 0.0241, 0.1563], ["O", "8f", 0.2176, 0.1885, 0.3252]], "relaxed_in": "r²SCAN+rVV10", "starting_structure": "a measured one from the Crystallography Open Database"}, "ground_state": {"method": "r²SCAN+rVV10", "program": "dft", "energy_above_hull_meV_per_atom": 477, "band_gap_eV": 3.96, "magnetic_order": "none"}, "notes_on_the_results": {"notes": ["With 2% less and more volume (steps of 0.02 in ln V), and the shape and atoms relaxed, the pressure changes by +0.54 and −0.48 GPa, which is a bulk modulus of 25.4 GPa. Each 1% of volume changes a by 0.37%, b by 0.31% and c by 0.30%, and the angles too.", "The r²SCAN+rVV10 gap changes by −17 meV when squeezed and by +17 meV when stretched, so dE/d ln V is 0.85 eV and dE/dP is −33.5 meV per GPa.", "The least direct gap changes by −15 meV when squeezed and by +15 meV when stretched, so its dE/d ln V is 0.74 eV and its dE/dP is −29.1 meV per GPa.", "A slope of under 1 eV in the volume is within the method's error, so even its sign is unsure."]}, "run_times": {"this_property": ["r²SCAN+rVV10 relaxation in a fixed cell, 9 runs (54 atoms, 96 k-points): from 16 s (1 step) to 54 s (8 steps) on 16 vCPUs (AMD EPYC), summing to 5.8 min.", "r²SCAN+rVV10 single point with band energies, 3 runs (54 atoms, 24 k-points, bands at 36 k-points): 12 to 13 s each on 16 vCPUs (AMD EPYC), summing to 38 s.", "Together these used 1.7 vCPU-hours."]}}